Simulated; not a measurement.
{"formula": "FeCo3Ga4", "space_group": "P4/mmm", "property": "surface energy and work function", "of": {"face": "(0 0 1)", "termination": "half a plane of Fe, with Ga at 1.64 Å beneath it as cut"}, "method": {"name": "r²SCAN on a slab", "program": "dft", "known_error": "In our r²SCAN tests on four faces of Fe and Ni, work functions were 0.25 to 1.0 eV too low, and Fe's mean surface energy matched measurement; other magnets' are untested."}, "notes": ["The slab was started in the crystal's magnetic order, and no other was tried at the face.", "The surface stress is rough: in our test on one face of a metal, it went from 0.8 to 1.9 N/m with the mesh and the thickness.", "The moments are sizes, for each element's outermost atoms, however deep those lie. Each is within a sphere whose radius is about 0.4 of its atom's shortest bond, so a change in that bond at the face changes the value by that alone.", "The cut leaves half of one plane on each side, and a face that ends in a whole plane can have very different values.", "The cut breaks 50.8 Fe–Ga (2.57 Å) and 12.7 Fe–Fe (2.81 Å) bonds per nm², for the two new faces together.", "The slab is bare and stoichiometric. A learned potential (PET-OMat) chose its cut and starting positions, from which r²SCAN relaxed it. A reconstruction may have been missed, and no other thickness was tried.", "The remaining notes are on the crystal's structure and ground state.", "r²SCAN puts the magnetic metals Cr, Fe and Co too low in energy beside many of their compounds, so one that has been made can seem unstable, most of all where that element is among its competing phases.", "r²SCAN can give a metal moments that are too large, or that the real one lacks, and can choose the wrong order."], "caution": "Some of these results are doubtful; see the notes after them.", "values": {"surface_energy_J_per_m2": 2.07, "work_function_eV": 4.01, "tensile_surface_stress_averaged_over_directions_N_per_m": 0.4, "outer_atoms_move_out_from_slab_middle_A": {"Fe": -0.18}, "moment_within_spheres_of_topmost_atoms_μB": {"Fe": 2.92, "Co": 0.89}, "their_moment_within_spheres_in_the_crystal_μB": {"Fe": 2.37, "Co": 0.8}}, "structure": {"cell": {"a": 2.806, "c": 12.143}, "sites": [["Fe", "1a", 0, 0, 0], ["Co", "1b", 0, 0, 0.5], ["Co", "2g", 0, 0, 0.2577], ["Ga", "2h", 0.5, 0.5, 0.1349], ["Ga", "2h", 0.5, 0.5, 0.3783]], "relaxed_in": "r²SCAN", "starting_structure": "a calculated one from the Alexandria database", "slab": {"atoms": 32, "thickness_A": 12.1, "surface_cell": {"a": 3.97, "b": 7.94, "gamma": 90.0}}}, "ground_state": {"method": "r²SCAN", "program": "dft", "energy_above_hull_meV_per_atom": 81, "magnetic_order": "ferrimagnetic", "kind_of_order_is_decided_in_this_method": false}, "notes_on_the_results": {"notes": ["Those differ slightly, which adds to the error of any difference between the runs, and can by itself fail a check.", "Another cut of this face gives 2.18 J/m², as the mean of its two sides.", "Another cut of this face gives 2.0 J/m², as the mean of its two sides."]}, "run_times": {"this_property": ["The learned potential PET-OMat, first guess at the structure, which DFT may not use (16 atoms): 9 s on 4 vCPUs (AMD EPYC).", "The learned potential PET-OMat, screening and relaxations of candidate slabs, 3 runs (at most 96 atoms): from 33 s (1 face) to 2.5 min (11 faces) on 16 vCPUs (AMD EPYC), summing to 4.0 min.", "r²SCAN relaxation in a fixed cell, 4 runs (spin-polarised, cell with vacuum): from 1.9 min (32 atoms, 50 k-points, 5 steps) to 11 min (64 atoms, 21 k-points, 12 steps) on 16 vCPUs (AMD EPYC), summing to 18 min.", "r²SCAN single point, 9 runs (spin-polarised): from 43 s (16 atoms, 1,176 k-points) to 4.4 min (64 atoms, 50 k-points, cell with vacuum) on 16 vCPUs (AMD EPYC), summing to 18 min.", "r²SCAN relaxation in a fixed cell, with its SCF unconverged (16 atoms, 100 k-points, spin-polarised, cell with vacuum, 4 steps): 11 min on 16 vCPUs (AMD EPYC).", "r²SCAN relaxation in a fixed cell (16 atoms, 100 k-points, spin-polarised, cell with vacuum, 4 steps): 9.2 min on 16 vCPUs (AMD EPYC).", "r²SCAN single point (16 atoms, 196 k-points, spin-polarised, cell with vacuum): 2.4 min on 16 vCPUs (AMD EPYC).", "Together these used 17 vCPU-hours.", "These runs were for 5 cuts of its faces together."]}}